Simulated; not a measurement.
{"formula": "CsH2F3", "space_group": "P2_12_12_1", "property": "band gap under pressure", "method": {"name": "r²SCAN, from cells of slightly less and more volume with the shape and atoms relaxed, at 0 K", "program": "dft", "known_error": "In our tests of r²SCAN on nine mostly stiff crystals without moments, the gap's dE/d ln V was on average 1.0 eV from the measured one and its dE/dP 7 meV per GPa, though a soft crystal's error per GPa can be many times that."}, "notes": ["The remaining notes are on the crystal's structure and ground state.", "The gap of a halide in r²SCAN is typically 25 to 35% too narrow, by our tests."], "values": {"gap_slope_with_pressure_meV_per_GPa": null, "gap_slope_with_log_volume_eV": null, "least_direct_gap_slope_with_log_volume_eV": null, "hydrostatic_bulk_modulus_GPa": null}, "structure": {"cell": {"a": 7.399, "b": 9.014, "c": 11.399}, "sites": [["Cs", "4a", 0.0182, 0.1446, 0.3898], ["Cs", "4a", 0.0228, 0.2159, 0.8407], ["H", "4a", 0.0229, 0.235, 0.1158], ["H", "4a", 0.038, 0.4105, 0.5589], ["H", "4a", 0.2034, 0.4795, 0.3811], ["H", "4a", 0.2122, 0.0036, 0.1281], ["F", "4a", 0.0643, 0.8725, 0.8896], ["F", "4a", 0.077, 0.8086, 0.4005], ["F", "4a", 0.1587, 0.1446, 0.1373], ["F", "4a", 0.1724, 0.4624, 0.4972], ["F", "4a", 0.236, 0.0993, 0.6257], ["F", "4a", 0.236, 0.4888, 0.2963]], "relaxed_in": "r²SCAN", "starting_structure": "a calculated one from the Materials Project"}, "ground_state": {"method": "r²SCAN", "program": "dft", "energy_above_hull_meV_per_atom": 0, "band_gap_eV": 7.96, "magnetic_order": "none"}, "notes_on_the_results": {"notes": ["Under pressure the cell's shape doesn't follow smoothly, so the numbers that follow may be far off, and don't count as results. With 2% less and more volume (steps of 0.02 in ln V), and the shape and atoms relaxed, the pressure changes by +0.16 and −0.23 GPa, which is a bulk modulus of 9.6 GPa. Each 1% of volume changes a by −0.12%, b by 0.57% and c by 0.55%. The r²SCAN gap changes by +78 meV when squeezed and by −80 meV when stretched, so dE/d ln V is −3.95 eV and dE/dP is 410.2 meV per GPa. The least direct gap changes by +63 meV when squeezed and by −64 meV when stretched, so its dE/d ln V is −3.16 eV and its dE/dP is 328.0 meV per GPa."]}, "run_times": {"this_property": ["r²SCAN relaxation in a fixed cell, 8 runs (48 atoms, 60 k-points): from 61 s to 99 s (both of those: 5 steps) on 16 vCPUs (AMD EPYC), summing to 10 min.", "r²SCAN single point with band energies, 3 runs (48 atoms, 18 k-points): from 22 s (bands at 20 k-points) to 23 s (bands at 21 k-points) on 16 vCPUs (AMD EPYC), summing to 67 s.", "Together these used 3.0 vCPU-hours."]}}